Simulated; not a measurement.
{"formula": "Sc2IrPdAl4", "space_group": "Amm2", "property": "orbital make-up of the electronic states", "method": {"name": "r²SCAN, with Löwdin's projections of the states", "program": "our DFT code", "known_error": "In our tests on 61 crystals, our DFT code and VASP agreed within 0.05 eV on a centre and 1 point on a share nine times in ten, but another choice of orbitals often changes a share by 10 to 60% of itself, and typically moves a centre by 0.1 eV, or by 0.3 for an early metal's d and 0.7 for a metal's p."}, "notes": ["Our DFT code projects the states on free atoms' orbitals, made orthogonal by Löwdin's method, and our own script averages over energy, so counts and shares are approximate.", "A shell's centre is the mean energy of the middle 80% of its filled states, over all its element's atoms, and its marks are the means around their 10% and 90% points. Its count includes its share of the bonds, so a formally empty shell has one too.", "Energies are from the Fermi level, and states are counted down to −12 eV, or −17 for Sc 3d and Al 3p. A shell may have gaps between its marks, so its centre is a mean and needn't be a level. Weight in a distant band can pull a mark far out, and the centre too.", "Densities of states are of both spins, and are converged to about 5%, except beside narrow peaks and in dips. Those at the Fermi level are averaged over about 0.1 eV, so beside a steep edge they take in its tail.", "The rest of the states lies in shells that aren't named, such as most elements' outer s, or in no orbital, as between the atoms. Most metals' empty p shells aren't projected on, so their neighbours' counts and shares take in part of that weight.", "The d shell of Sc is wide enough to take in part of the neighbours' states, so its weight in the filled states and at the Fermi level can be too high.", "These states are calculated without spin–orbit coupling, which would split Ir 5d."], "values": {"filled_shells": {"Sc 3d": {"electrons_per_atom": 1.8, "centre_eV": -2.0, "lower_mark_eV": -5.4, "upper_mark_eV": -0.2}, "Ir 5d": {"electrons_per_atom": 8.2, "centre_eV": -3.08, "lower_mark_eV": -4.8, "upper_mark_eV": -1.4}, "Pd 4d": {"electrons_per_atom": 9.3, "centre_eV": -4.14, "lower_mark_eV": -5.4, "upper_mark_eV": -2.7}, "Al 3p": {"electrons_per_atom": 2.3, "centre_eV": -3.13, "lower_mark_eV": -6.7, "upper_mark_eV": -0.5}}, "states_at_the_fermi_level_per_eV_per_atom": 0.53, "mean_states_per_eV_per_atom_in_ranges_from_the_fermi_level": {"−1.5 to 0 eV": 0.55, "−0.3 to 0 eV": 0.57, "0 to 0.3 eV": 0.46, "0 to 1.5 eV": 0.46}, "shares_at_the_fermi_level_percent": {"Sc 3d": 42, "Al 3p": 34, "Ir 5d": 8, "Pd 4d": 3, "the rest": 12}, "states_at_the_fermi_level_per_eV_per_atom_of_its_element": {"Sc 3d": 0.9, "Ir 5d": 0.35, "Pd 4d": 0.15, "Al 3p": 0.37}}, "structure": {"cell": {"a": 6.87, "b": 4.154, "c": 9.654}, "sites": [["Sc", "2a", 0, 0, 0], ["Sc", "2b", 0.5, 0, 0.1432], ["Ir", "2a", 0, 0, 0.2813], ["Pd", "2b", 0.5, 0, 0.862], ["Al", "4c", 0.1965, 0, 0.7146], ["Al", "4c", 0.3004, 0, 0.4295]], "relaxed_in": "r²SCAN", "starting_structure": "a calculated one from the Open Quantum Materials Database"}, "ground_state": {"method": "r²SCAN", "program": "our DFT code", "energy_above_hull_meV_per_atom": 40, "magnetic_order": "none"}, "notes_on_the_results": {"notes": ["Within 1.5 eV of the Fermi level the density of states, per eV and atom and averaged over about 0.1 eV, is highest (1.00) at +1.45 eV. Within 1.5 eV of the Fermi level it is lowest (0.25) at +0.65 eV."]}, "run_times": {"this_property": ["Our DFT code, r²SCAN single point with density of states (8 atoms, 405 k-points, 2,890-point k-mesh for the density of states): 31 s on 16 vCPUs (AMD EPYC)."]}}